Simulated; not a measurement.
{"material": "Pm-3m HoTl(110) on I4/mcm Nb₅Ge₃(110)", "family": "joints between two conductors", "design": {"substrate": "Nb5Ge3", "film": "HoTl", "fit": 1}, "method": "One abrupt interface between two stoichiometric slabs in vacuum, at 0 K, with the film strained to the substrate. Indices are on the axes of each space group's standard setting. Each crystal was relaxed beforehand in r²SCAN+rVV10 in VASP. The learned potential PET-MAD ranked its faces and endings, and with D3 chose the arrangement, and but for magnetic metals and some other magnets set the film's thinning and inner displacements and each slab's far face, which DFT holds as they are. r²SCAN+rVV10 in our DFT code (PAW, 480 eV, dipole correction) relaxed up to 6 Å on each side of the interface, and the same atoms of each slab alone, for up to three pairs of endings. The values are those of the pair with the highest work of separation less the cost of its two cuts, which is the potential's less what the bare slabs gain in DFT.", "check_against_measurements": {"summary": "The works were compared with published values for 30 pairs. The 6 pairs of solid elements, whose values rest on estimated surface energies, were 0.27 J/m² off (root mean square), but the 24 of a metal on a carbide, nitride or boride, mostly measured as liquid drops and then raised by 28% (the median by which the solid metals' calculated surface energies exceed their liquids' measured surface tensions), were 1.3 J/m² too high on average, and their differences hardly beat predicting none (1.15 against 1.26 J/m²). The work functions of 41 faces, nearly all of elements, were 0.31 eV off, and 0.11 eV too low on average. Works between other compounds, and the distance, are unchecked. About a fifth of the library was added after this comparison: most of its magnets, ordered alloys and semimetals, every crystal of over 24 atoms, and those with Pr, Nd or a noble gas.", "properties": {"work of separation": {"bar": "missed, with an error in a change of 1.18 J/m², against a bar of 0.45 and 1.44 for predicting no change", "least_change_taken_as_resolved": "1.45 J/m²"}, "contact potential": {"bar": "missed, with an error in a change of 0.41 eV, against a bar of 0.30 and 0.82 for predicting no change", "least_change_taken_as_resolved": "0.45 eV"}}}, "known_limit": "Where our DFT code holds a lanthanide's 4f shell in the core, it uses pslibrary's PAW files with an added f projector. That projector was set by agreement with VASP, so a repeat in VASP isn't wholly independent.", "warnings": ["The 4f electrons of Ho are held in the core, as for a trivalent atom, by pslibrary's PAW files with an added f projector that was set by agreement with VASP.", "Nothing tests how far the two crystals would react in time, or whether this interface could be grown. Other faces, endings or oxygen contents can give very different values."], "substrate": {"formula": "Nb5Ge3", "space_group": "I4/mcm", "lattice_lengths_A": [10.162, 10.162, 5.123], "face": "(110)", "cells_in_the_ending": 1, "outer_planes_before_relaxing": "Nb₂Ge, Nb₂ at 1.1 Å, Nb₂Ge₂ at 2.5 Å", "on_the_relaxed_bare_face": "each element's outermost atom lies at a depth of 0.0 Å for Ge and 0.1 Å for Nb", "bare_work_function_eV": 3.91}, "film": {"formula": "HoTl", "space_group": "Pm-3m", "lattice_lengths_A": [3.731, 3.731, 3.731], "face": "(110)", "cells_in_the_ending": 1, "outer_planes_before_relaxing": "HoTl, HoTl at 2.6 Å", "on_the_relaxed_bare_face": "each element's outermost atom lies at a depth of 0.0 Å for Tl and 0.1 Å for Ho", "note": "The lattice lengths are the unstrained crystal's, and the bare levels the strained film's.", "bare_work_function_eV": 3.88}, "fit": "4 cells of HoTl(110) on 2 of Nb₅Ge₃(110), with [1-10] along [001], in 73.6 Å² and 104 atoms; the film is strained by −2.9% and −3.7% in the plane and +3.6% along its normal", "values": {"work_of_separation_J_per_m2": 2.83, "shortest_distance_across_A": 2.97, "contact_potential_eV": -0.02}, "standard_errors": {}, "definitions": {"work_of_separation_J_per_m2": "The energy to part the interface into two relaxed slabs, with the film still strained.", "shortest_distance_across_A": "The shortest distance between an atom of the substrate and one of the film.", "contact_potential_eV": "The film's work function less the substrate's, on the bare faces that join."}, "search": ["the learned potential PET-MAD, with D3's dispersion, relaxed 30 placings of 3 pairs of endings, and has a work of separation of 2.91 J/m² for this one", "Nb₅Ge₃ ends, before relaxing and in one cell of its face, in Nb₂Ge, Nb₂ at 1.1 Å, Nb₂Ge₂ at 2.5 Å", "HoTl ends, before relaxing and in one cell of its face, in HoTl, HoTl at 2.6 Å", "the potential has no spin, and was given Y in place of Ho"], "other_endings": ["in the same DFT with Nb₅Ge₃ ending in Ge, Nb₂Ge at 1.1 Å, Nb₂ at 2.1 Å (the cut goes through a plane of Ge₂, and leaves it partly filled, with Ge), which ranks 0.36 J/m² behind: contact potential −0.69 eV and work of separation 2.43 J/m², with a bare work function of 4.57 eV for Nb₅Ge₃ and Tl–Ge nearest across (its joined cell's furthest atom, of Ho, moved 0.91 Å)", "in the same DFT with Nb₅Ge₃ ending in Ge₂, Nb₂Ge at 1.1 Å, Nb₂ at 2.1 Å, which ranks 0.50 J/m² behind: contact potential −0.98 eV and work of separation 2.34 J/m², with a bare work function of 4.86 eV for Nb₅Ge₃ and Ho–Ge nearest across (its joined cell's furthest atom, of Ho, moved 0.65 Å)"], "bonding": "shortest distance across 2.97 Å (Ho–Nb, the film's atom first); contacts within 1.17 times their covalent radii and 0.7 Å of both atoms' shortest: Ho–Nb 10.9 per nm² at 2.97–3.37 Å, Tl–Nb 16.3 per nm² at 2.98–3.15 Å, Ho–Ge 5.4 per nm² at 3.00–3.01 Å", "structure": {"cell_A": [[5.123, 0.0, 0.0], [0.0, 14.371, 0.0], [0.0, 0.0, 40.32]], "symbols": "Ge Ge Nb Nb Ge Nb Nb Nb Nb Ge Ge Nb Nb Ge Nb Nb Ge Ge Nb Nb Ge Nb Nb Nb Nb Ge Ge Nb Nb Ge Nb Nb Ge Ge Nb Nb Ge Nb Nb Nb Nb Ge Ge Nb Nb Ge Nb Nb Ge Ge Nb Nb Ge Nb Nb Nb Nb Ge Ge Nb Nb Ge Nb Nb Ho Tl Ho Tl Ho Tl Ho Tl Ho Tl Ho Tl Ho Tl Ho Tl Ho Tl Ho Tl Ho Tl Ho Tl Ho Tl Ho Tl Ho Tl Ho Tl Ho Tl Ho Tl Ho Tl Ho Tl", "substrate_atoms": 64, "positions_from_the_learned_potential_A": [[3.84, 0.0, 6.82], [1.28, 0.0, 6.81], [2.57, 5.07, 7.87], [2.57, 2.12, 7.87], [0.0, 3.59, 7.93], [0.0, 1.07, 8.97], [0.0, 6.11, 8.97], [3.85, 3.59, 10.36], [1.27, 3.59, 10.36], [2.56, 5.97, 10.38], [2.56, 1.22, 10.38], [5.12, 6.14, 11.83], [5.12, 1.05, 11.83], [0.0, 3.59, 12.75], [2.56, 2.14, 12.91], [2.56, 5.04, 12.91], [1.28, 0.0, 13.97], [3.84, 0.0, 13.97], [5.1, 5.04, 15.0], [5.1, 2.15, 15.0], [2.53, 3.59, 15.18], [2.52, 1.06, 16.11], [2.53, 6.13, 16.11], [1.18, 3.59, 17.51], [3.74, 3.59, 17.61], [5.04, 5.99, 17.52], [5.03, 1.2, 17.52], [2.39, 6.2, 19.06], [2.39, 0.99, 19.06], [2.27, 3.6, 20.0], [4.85, 2.22, 19.95], [4.85, 4.97, 19.94], [1.28, 7.19, 6.82], [3.85, 7.19, 6.81], [0.01, 12.26, 7.87], [0.0, 9.3, 7.87], [2.56, 10.78, 7.93], [2.56, 8.25, 8.97], [2.57, 13.3, 8.97], [1.29, 10.78, 10.36], [3.83, 10.78, 10.36], [5.12, 13.16, 10.38], [5.12, 8.4, 10.38], [2.56, 13.32, 11.83], [2.56, 8.24, 11.83], [2.56, 10.78, 12.75], [0.0, 9.33, 12.91], [0.0, 12.23, 12.91], [3.84, 7.19, 13.97], [1.28, 7.19, 13.97], [2.58, 12.23, 15.0], [2.59, 9.33, 15.0], [0.02, 10.78, 15.18], [0.03, 8.25, 16.11], [0.04, 13.31, 16.11], [3.94, 10.78, 17.61], [1.37, 10.78, 17.51], [2.64, 13.17, 17.52], [2.65, 8.39, 17.52], [0.17, 13.38, 19.05], [0.17, 8.17, 19.06], [0.29, 10.78, 20.0], [2.83, 9.4, 19.95], [2.83, 12.15, 19.95], [1.33, 9.02, 33.43], [3.89, 10.81, 33.51], [3.9, 9.03, 30.61], [1.34, 10.83, 30.65], [1.34, 9.04, 27.86], [3.9, 10.83, 27.86], [3.85, 8.99, 25.11], [1.3, 10.82, 25.16], [1.0, 8.96, 22.33], [3.51, 10.79, 22.59], [1.33, 12.61, 33.43], [3.89, 0.04, 33.51], [3.9, 12.63, 30.61], [1.34, 0.05, 30.65], [1.34, 12.63, 27.86], [3.9, 0.05, 27.86], [3.84, 12.66, 25.09], [1.29, 0.04, 24.99], [1.0, 12.63, 22.32], [3.84, 0.01, 21.57], [1.33, 1.83, 33.43], [3.89, 3.63, 33.51], [3.9, 1.85, 30.61], [1.34, 3.65, 30.65], [1.34, 1.85, 27.86], [3.9, 3.65, 27.86], [3.87, 1.8, 25.12], [1.29, 3.64, 25.16], [1.57, 1.77, 22.33], [4.17, 3.6, 22.59], [1.33, 5.42, 33.43], [3.89, 7.22, 33.51], [3.9, 5.44, 30.61], [1.34, 7.24, 30.65], [1.34, 5.44, 27.86], [3.9, 7.24, 27.86], [3.87, 5.48, 25.08], [1.3, 7.23, 25.0], [1.57, 5.45, 22.31], [3.85, 7.19, 21.58]], "relaxed_positions_A": [[3.84, 0.0, 6.82], [1.28, 0.0, 6.81], [2.57, 5.07, 7.87], [2.57, 2.12, 7.87], [0.0, 3.59, 7.93], [0.0, 1.07, 8.97], [0.0, 6.11, 8.97], [3.85, 3.59, 10.36], [1.27, 3.59, 10.36], [2.56, 5.97, 10.38], [2.56, 1.22, 10.38], [5.12, 6.14, 11.83], [5.12, 1.05, 11.83], [0.0, 3.59, 12.75], [2.56, 2.14, 12.91], [2.56, 5.04, 12.91], [1.28, 0.0, 13.97], [3.84, 0.0, 13.97], [5.1, 5.05, 15.02], [5.1, 2.14, 15.01], [2.53, 3.59, 15.18], [2.52, 1.05, 16.13], [2.52, 6.14, 16.13], [1.16, 3.6, 17.52], [3.72, 3.6, 17.6], [5.03, 5.98, 17.54], [5.03, 1.21, 17.54], [2.38, 6.21, 19.1], [2.38, 0.99, 19.1], [2.24, 3.6, 19.99], [4.82, 2.22, 19.97], [4.82, 4.98, 19.96], [1.28, 7.19, 6.82], [3.85, 7.19, 6.81], [0.01, 12.26, 7.87], [0.0, 9.3, 7.87], [2.56, 10.78, 7.93], [2.56, 8.25, 8.97], [2.57, 13.3, 8.97], [1.29, 10.78, 10.36], [3.83, 10.78, 10.36], [5.12, 13.16, 10.38], [5.12, 8.4, 10.38], [2.56, 13.32, 11.83], [2.56, 8.24, 11.83], [2.56, 10.78, 12.75], [0.0, 9.33, 12.91], [0.0, 12.23, 12.91], [3.84, 7.19, 13.97], [1.28, 7.19, 13.97], [2.59, 12.24, 15.01], [2.59, 9.32, 15.01], [0.03, 10.78, 15.18], [0.05, 8.24, 16.13], [0.05, 13.32, 16.13], [3.96, 10.78, 17.6], [1.4, 10.78, 17.51], [2.66, 13.17, 17.54], [2.66, 8.39, 17.54], [0.18, 13.39, 19.1], [0.18, 8.17, 19.1], [0.32, 10.78, 19.99], [2.86, 9.4, 19.96], [2.86, 12.16, 19.96], [1.3, 8.98, 33.3], [3.86, 10.78, 33.39], [3.87, 9.0, 30.48], [1.31, 10.79, 30.53], [1.31, 9.0, 27.73], [3.87, 10.8, 27.73], [3.84, 8.94, 24.99], [1.32, 10.8, 25.07], [1.03, 8.96, 22.27], [3.56, 10.79, 22.56], [1.3, 12.57, 33.3], [3.86, -0.0, 33.39], [3.87, 12.59, 30.48], [1.31, 0.02, 30.53], [1.31, 12.59, 27.73], [3.87, 0.02, 27.73], [3.84, 12.65, 24.98], [1.29, 0.02, 24.96], [1.03, 12.63, 22.26], [3.84, 0.01, 21.7], [1.3, 1.79, 33.3], [3.86, 3.59, 33.39], [3.87, 1.81, 30.48], [1.31, 3.61, 30.53], [1.31, 1.81, 27.73], [3.87, 3.61, 27.73], [3.86, 1.76, 25.0], [1.26, 3.61, 25.07], [1.54, 1.77, 22.27], [4.13, 3.6, 22.56], [1.3, 5.39, 33.3], [3.86, 7.18, 33.39], [3.87, 5.4, 30.48], [1.31, 7.2, 30.53], [1.31, 5.41, 27.73], [3.87, 7.2, 27.73], [3.86, 5.47, 24.99], [1.29, 7.21, 24.96], [1.54, 5.44, 22.26], [3.85, 7.2, 21.7]], "largest_force_eV_per_A": 0.03}, "run_times": ["structure search with the learned potential PET-MAD and D3 (104 atoms): 140 s on 16 vCPUs (Intel Xeon).", "r²SCAN+rVV10 relaxation of a slab in our DFT code, 7 runs (40 to 104 atoms): 69 to 330 s each on 16 vCPUs (AMD EPYC).", "r²SCAN+rVV10 single point of a slab in our DFT code, 7 runs (40 to 104 atoms): 37 to 304 s each on 16 vCPUs (AMD EPYC)."]}